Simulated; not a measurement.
{"formula": "MgZnGa2", "space_group": "Cmcm", "property": "relaxed structure and formation energy", "method": {"name": "r²SCAN", "program": "dft", "known_error": "On alloys and other crystals with few anions or none in our tests, it missed measured formation enthalpies by 0.05 eV per atom and volumes by 1.5% on average. Its competing phases and elements may have used any of our builds. Put on one zero, their energies agreed within 0.13 meV per atom in nine of ten, but about one magnetic run in fifty ended in another state."}, "notes": ["The hull is built from a list of measured and predicted phases of these elements, in the same method. Most of those were relaxed by a learned potential and then loosely by DFT, which in a few left the potential's cell as it was.", "The states at the Fermi level are averaged over about 0.1 eV.", "The formation energy is relative to hcp Mg, hcp Zn and α-Ga."], "values": {"formation_energy_eV_per_atom": -0.067, "energy_above_hull_meV_per_atom": 56, "cohesive_energy_eV_per_atom": 2.28, "band_gap_eV": 0.0, "states_at_fermi_level_per_eV_per_atom": 0.27, "unenhanced_sommerfeld_coefficient_mJ_per_K2_per_mol_of_atoms": 0.64, "density_g_per_cm3": 5.43, "volume_Å3_per_atom": 17.52, "magnetic_order": "none", "dimensions_of_bonding": 3, "is_polar": false, "nearest_neighbours_Å": {"Zn–Ga": 2.56, "Mg–Zn": 2.91}, "neighbours": {"Mg": "3 Zn (1 at 2.91 and 2 at 3.02 Å), 10 Ga (4 at 2.93, 4 at 3.13 and 2 at 3.43 Å) and 2 Mg at 3.58 Å", "Zn": "6 Ga (2 at 2.56 and 4 at 2.64 Å) and 3 Mg (1 at 2.91 and 2 at 3.02 Å)", "Ga": "3 Zn (1 at 2.56 and 2 at 2.64 Å), 2 Ga at 2.62 and 2.63 Å and 5 Mg (2 at 2.93, 2 at 3.13 and 1 at 3.43 Å) [2 more Ga at 3.38 Å]"}, "shortest_distances_of_other_pairs_Å": {"Zn–Zn": 3.96}, "lowest_mixture_of_other_formulas": [{"formula": "Mg2Ga5", "space_group": "I4/mmm", "share_of_atoms": 0.7, "formation_energy_eV_per_atom": -0.137, "structure_is_from": "the Materials Project"}, {"formula": "Mg2Zn11", "space_group": "Pm-3", "share_of_atoms": 0.279, "formation_energy_eV_per_atom": -0.084, "structure_is_from": "the Materials Project"}, {"formula": "MgZn2", "space_group": "P6_3/mmc", "share_of_atoms": 0.021, "formation_energy_eV_per_atom": -0.165, "structure_is_from": "the Materials Project"}], "energy_above_that_mixture_meV_per_atom": 56}, "structure": {"cell": {"a": 4.14, "b": 10.229, "c": 6.619}, "sites": [["Mg", "4c", 0, 0.0661, 0.25], ["Zn", "4c", 0, 0.7816, 0.25], ["Ga", "8f", 0, 0.3761, 0.0512]], "relaxed_in": "r²SCAN", "before_relaxation": {"source": "a calculated one from the Alexandria database", "space_group": "Cmcm", "cell": {"a": 4.174, "b": 9.606, "c": 7.381}, "sites": [["Mg", "4c", 0, 0.0722, 0.25], ["Zn", "4c", 0, 0.784, 0.25], ["Ga", "8f", 0, 0.3654, 0.0506]]}}, "notes_on_the_results": {"notes": ["DFT reaches this structure both by itself and after a learned potential has taken the relaxation's first steps. No distortion of lower symmetry was looked for, except any that an order of spins or orbitals brings, so the crystal may be unstable against one.", "Another structure of this formula, one from Alexandria in space group Pnma, lies 20 meV per atom below the crystal. That structure has a formation energy of −0.088 eV per atom and 17.3 Å³ per atom, and is listed with 16 atoms in its primitive cell. On its own mesh of k-points, that structure's gap is zero in r²SCAN.", "No moments survive from a start with parallel spins."]}, "run_times": {"relaxation_and_ground_state": ["The learned potential PET-MAD, first guess at the structure, which DFT may not use (8 atoms): 11 s on 4 vCPUs (AMD EPYC).", "r²SCAN single point, 5 runs (8 atoms): from 11 s (240 k-points, light settings) to 23 s (600 k-points) on 4 vCPUs (Intel Xeon), summing to 82 s.", "r²SCAN relaxation, 4 runs (8 atoms): from 7 s (300 k-points, 4 steps) to 17 s (288 k-points, 12 steps) on 16 vCPUs (Intel Xeon), summing to 49 s.", "r²SCAN relaxation (8 atoms, 120 k-points, 4 steps): 15 s on 4 vCPUs (Intel Xeon).", "r²SCAN single point with band energies (8 atoms, 320 k-points, bands at 261 k-points): 5 s on 16 vCPUs (AMD EPYC).", "Together these used 22 vCPU-minutes."]}}